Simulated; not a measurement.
{"formula": "GeSe2", "space_group": "I-42d", "property": "point defect", "of": {"defect": "O on Se's site"}, "method": {"name": "HSE06 supercell at one k-point, with the atoms relaxed from where r²SCAN+rVV10 left them after a search in PBEsol, and corrected for its size, with r²SCAN+rVV10's changes of energy in a larger supercell of 96 atoms", "program": "VASP 6.6.1, with our DFT code for the band gap and the permittivities, and pydefect 0.10.1 for the correction", "known_error": "This sort of defect wasn't checked systematically, but donors' levels deeper than 0.1 eV were 0.3 eV from measured ones on average, and anion vacancies' 0.5 eV; those tests had no larger supercell and no relaxation in the hybrid."}, "notes": ["Charges from +2 to −2 were calculated, in a supercell of 48 atoms whose images lie 11.6 Å apart. There, at one mean-value k-point, away from Γ, VASP relaxed 18 defect structures with PBEsol, and then, with r²SCAN+rVV10, the best at each charge that the defect held. A relaxation stops, often at its first step in the second functional, once it is predicted to gain under 4 meV more in the first or 8 meV in the second, and that gain is counted. One that runs out of steps may have up to 50 meV left. The size correction (after Kumagai and Oba) uses a static permittivity of 9.4 to 10.5 by axis.", "An electron that might trap itself beside it wasn't sought. Only the nearest neighbours are listed, so longer bonds may be left out.", "The remaining notes are on the crystal's structure and ground state.", "The gap in r²SCAN+rVV10 is typically 20 to 30% too narrow, by our tests."], "caution": "Some of these results are doubtful; see the notes after them.", "structure": {"cell": {"a": 5.796, "c": 9.631}, "sites": [["Ge", "4a", 0, 0, 0], ["Se", "8d", 0.2475, 0.25, 0.125]], "relaxed_in": "r²SCAN+rVV10", "starting_structure": "a calculated one from the Materials Project"}, "values": {"host_band_gap_eV": 2.46, "stable_charges": [0, -2], "transition_levels": [{"charges": "0/-2", "above_valence_band_eV": 2.37, "below_conduction_band_eV": 0.1}]}, "ground_state": {"method": "r²SCAN+rVV10", "program": "our DFT code", "energy_above_hull_meV_per_atom": 0, "magnetic_order": "none"}, "notes_on_the_results": {"notes": ["VASP then relaxed the perfect cell and three of the defect's structures in HSE06, on the same lattice but without dispersion forces. The perfect cell's atoms moved by up to 0.02 Å, which gained 0.06 eV, and the defect's structures were given the same moves beforehand. The valence-band top is the perfect cell's highest level, moved by r²SCAN's step from its k-point to the true top. The gap of 2.46 eV is HSE06's by our DFT code on r²SCAN's structure, plus the 0.09 eV by which relaxing widened it at the cell's k-point.", "With r²SCAN+rVV10, VASP also relaxed the states that are stable or nearly so in a larger supercell, of 96 atoms whose images lie 15.1 Å apart, and corrected them likewise. That changed their energies by −0.03 eV at 0, −0.07 eV at −1 and −0.01 eV at −2. HSE06 wasn't run in that cell, and its energies at those charges are given the same changes.", "As the Fermi level rises through the gap, the defect's charge goes from 0 to −2. (0/−2) lies 2.37 eV above the valence-band top and 0.10 eV below the conduction-band bottom. It takes more than one electron at once (negative U), and there the charge −1 lies 0.13 eV higher. No positive state was found to be stable in the gap.", "Counting from the valence-band top, the study from r²SCAN+rVV10's energies, in HSE06's gap of 2.37 eV on r²SCAN's structure, has (0/−2) at 2.11 eV.", "At a charge of 0, it has 2 Ge at 1.80 Å, where Se had 2 Ge at 2.36 Å, and lies 0.8 Å off the site. At a charge of −2, it has 2 Ge at 1.81 Å, where Se had 2 Ge at 2.36 Å, and lies 0.8 Å off the site.", "The defect's own relaxation in HSE06 gained 0.01 eV at 0, 0.07 eV at −1 and 0.02 eV at −2.", "The following capture's numbers are only for information, and aren't settled, since one of its two states isn't counted as stable. At a charge of −2 the defect can capture a hole from the valence-band top, which frees 2.24 eV. The atoms then move, by 8.8 amu^½ Å in mass-weighted distance, and give 0.80 eV to phonons, so the emission peaks at 1.44 eV. Of that relaxation, 0.07 eV is the correction for the cell's size, mostly for the ions' polarisation beyond it. The motion and its forces are only those within the cell. By the forces that set off that motion, the phonons' mean energy is 15 meV, and so the Huang–Rhys factor is 54. That makes the band 0.26 eV wide at half its height in the cold, and 0.49 eV at 300 K. The two states' parabolas cross 0.64 eV up, which is the classical barrier to capture without light. Any error in HSE06's gap passes into these energies. This capture is at the level (−1/−2), 2.24 eV above the valence-band top and 0.22 eV below the conduction-band bottom. That isn't among the levels above, since the state at a charge of −1 misses being stable by 0.13 eV where it comes nearest. In that state, with one unpaired electron and 67% of the atoms' spin on one Ge and two Se, it has 2 Ge at 1.80 Å, where Se had 2 Ge at 2.36 Å, and lies 0.8 Å off the site.", "At a charge of +2 at least one starting structure didn't settle, or rearranged the whole cell, and is left out. That near the conduction-band bottom, and at so high a charge, (0/−2) may not lie in the gap at all, given the error of the correction for the cell's size.", "HSE06 often makes so wide a gap too narrow, by a few tenths of an eV or, in the widest, by over 2 eV, so levels may lie further from one edge or both than is given, and one just inside the true gap may be missed."]}, "run_times": {"this_property": ["Our DFT code, r²SCAN single point, 2 runs (6 atoms): 5 s (75 k-points) and 11 s (245 k-points) on 4 vCPUs (Intel Xeon 6975P-C).", "Our DFT code, r²SCAN single point with band energies, 3 runs (6 atoms): from 4 s (5×5×5 k-mesh, bands at 4 k-points) to 8 s (75 k-points, bands at 29 k-points) on 4 vCPUs, summing to 18 s.", "Our DFT code, HSE06 single point with band energies (6 atoms, 75 k-points, bands at 8 k-points): 40 s on 16 vCPUs (AMD EPYC).", "Our DFT code, r²SCAN DFPT Γ-point phonons, permittivity and Born charges with their ground state (6 atoms, 5×5×5 k-mesh, 5×5×5 k-mesh for the density and further k-points of its own for the field's response): 64 s on 4 vCPUs (Intel Xeon 6975P-C).", "pydefect, finite-size charge corrections, 29 runs: 2 to 3 s each on 4 vCPUs (AMD EPYC), summing to 65 s.", "Its runs, timed or not, include those on the perfect crystal, and the semilocal search for the defect's structures."]}}